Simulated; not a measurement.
{"formula": "Cu2O", "space_group": "Pn-3m", "property": "point defect", "of": {"defect": "interstitial Cu"}, "method": {"name": "HSE06 supercell at one k-point, with the atoms relaxed from where r²SCAN left them after a search in PBEsol, and corrected for its size, with r²SCAN's changes of energy in a larger supercell of 120 atoms", "program": "VASP 6.6.1, with our DFT code for the band gap and the permittivities, and pydefect 0.10.1 for the correction", "known_error": "This sort of defect wasn't checked systematically, but donors' levels deeper than 0.1 eV were 0.3 eV from measured ones on average, and anion vacancies' 0.5 eV; those tests had no larger supercell and no relaxation in the hybrid."}, "notes": ["Charges from +3 to −1 were calculated, in a supercell of 54 atoms whose images lie 9.5 Å apart. There, at one mean-value k-point, away from Γ, VASP relaxed eight defect structures with PBEsol, and then, with r²SCAN, the best at each charge that the defect held. A relaxation stops, often at its first step in the second functional, once it is predicted to gain under 4 meV more in the first or 8 meV in the second, and that gain is counted. One that runs out of steps may have up to 50 meV left. The size correction (after Kumagai and Oba) uses a static permittivity of 9.2.", "Where Cu has a partly filled d or f shell, its levels are less sure, since its starting structures and spins are r²SCAN's, and a hybrid too can misplace such a shell.", "Each charge's spin was chosen in PBEsol, at a k-point that splits degenerate levels, so a higher one may be the true one. Only the nearest neighbours are listed, so longer bonds may be left out.", "The remaining notes are on the crystal's structure and ground state.", "r²SCAN binds monovalent Cu in oxides too weakly against divalent Cu and the metal, by about 0.1 eV for each Cu atom in our test against measurement. So it makes Cu₂O unstable against CuO and Cu, though the real one is stable.", "r²SCAN puts Cu's and Ag's filled d levels too high, so such a compound's gap is typically 0.8 to 1.5 eV too narrow, and can close."], "caution": "Some of these results are doubtful; see the notes after them.", "structure": {"origin_choice": 2, "cell": {"a": 4.246}, "sites": [["Cu", "4b", 0, 0, 0], ["O", "2a", 0.25, 0.25, 0.25]], "relaxed_in": "r²SCAN", "starting_structure": "a measured one from the Crystallography Open Database"}, "values": {"host_band_gap_eV": 2.03, "stable_charges": [1, 0], "transition_levels": [{"charges": "+1/0", "above_valence_band_eV": null, "below_conduction_band_eV": null}]}, "ground_state": {"method": "r²SCAN", "program": "our DFT code", "energy_above_hull_meV_per_atom": 27, "magnetic_order": "none"}, "notes_on_the_results": {"notes": ["VASP then relaxed the perfect cell and three of the defect's structures in HSE06, on the same lattice. The perfect cell's atoms moved by up to 0.01 Å, which gained 0.01 eV, and the defect's structures were given the same moves beforehand. The valence-band top is the perfect cell's highest level, moved by r²SCAN's step from its k-point to the true top, and the gap of 2.0 eV is HSE06's by our DFT code.", "A carrier is widely spread in the hybrid. In so small a cell its exchange with itself and the size correction then make its level too deep, so that isn't settled.", "With r²SCAN, VASP also relaxed the states that are stable or nearly so in a larger supercell, of 120 atoms whose images lie 12.7 Å apart, and corrected them likewise. That changed their energies by +0.01 eV at +1 and −0.04 eV at 0. HSE06 wasn't run in that cell, and its energies at those charges are given the same changes.", "As the Fermi level rises through the gap, the defect's charge goes from +1 to 0. (+1/0) isn't settled, and came out 1.71 eV above the valence-band top and 0.32 eV below the conduction-band bottom. No negative state was found to be stable in the gap (though the crossing (0/−1) lies only 0.12 eV inside the conduction band).", "Counting from the valence-band top, the study from r²SCAN's energies, in the same gap, has (+1/0) shallow, about 0.15 eV from the conduction-band bottom by a hydrogen-like model.", "At a charge of +1, it has 2 O at 1.96 Å. At a charge of 0, with one unpaired electron and 43% of the atoms' spin on seven Cu, it has 2 O at 2.02 Å and 6 Cu at 2.43 Å.", "The defect's own relaxation in HSE06 gained 0.02 eV at +1, 0.02 eV at 0 and 0.22 eV at −1. At a charge of 0 a carrier has a wide orbital, which in so small a cell gains up to 0.19 eV too much by exchange with itself, so it may be bound that much less.", "The following capture's numbers are only for information, and aren't settled, since its level isn't. At a charge of 0 the defect can capture a hole from the valence-band top, which frees 1.71 eV. The atoms then move, by 1.0 amu^½ Å in mass-weighted distance, and give 0.06 eV to phonons, so the emission peaks at 1.65 eV. They relax too little within the cell for the phonons' energy to be told from noise, but by a classical estimate the band is 0.13 eV wide at half its height at 300 K. As it came, that energy is 46 meV, for a Huang–Rhys factor of 1.3, which is only for information. The two states' parabolas cross 11.6 eV up, which is the classical barrier to capture without light. Any error in HSE06's gap passes into these energies."]}, "run_times": {"this_property": ["Our DFT code, r²SCAN single point (6 atoms, 108 k-points): 4 s on 4 vCPUs (AMD EPYC).", "Our DFT code, HSE06 single point (6 atoms, 256 k-points): 11 s on 16 vCPUs (AMD EPYC).", "Our DFT code, r²SCAN single point with band energies (6 atoms, 256 k-points, bands at 4 k-points): 6 s on 4 vCPUs (AMD EPYC).", "Our DFT code, r²SCAN DFPT Γ-point phonons, permittivity and Born charges with their ground state (6 atoms, 500 k-points, 500-point k-mesh for the density and further k-points of its own for the field's response): 13 s on 16 vCPUs (AMD EPYC).", "pydefect, finite-size charge corrections, 14 runs: 2 to 3 s each on 4 vCPUs, summing to 29 s.", "Its runs, timed or not, include those on the perfect crystal, and the semilocal search for the defect's structures."]}}